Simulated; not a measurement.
{"formula": "VMnIrAl", "space_group": "F-43m", "property": "plasma frequency and Fermi velocity", "method": {"name": "r²SCAN", "program": "The DFT code and BoltzTraP2 26.3.1", "known_error": "In our tests on 28 metals, its plasma frequencies missed the measured ones by 13% in the median and were mostly too high, most of all in the magnets Fe and FeSn, at 1.7 and 2.6 times the measured."}, "notes": ["BoltzTraP2 interpolated the bands from 145 irreducible k-points. The sums over the Fermi surface are at 300 K, without spin–orbit coupling. The plasma frequency is Drude's, unscreened. All electrons are taken to have one mean free path λ, which isn't calculated. Correlations that make electrons heavier are left out."], "caution": "Some of these results are doubtful; see the notes after them.", "values": {"plasma_frequency_eV": 1.44, "rms_fermi_velocity_1e5_m_per_s": 3.02, "resistivity_times_mean_free_path_1e-16_ohm_m2": 73.8}, "structure": {"cell": {"a": 5.878}, "sites": [["V", "4a", 0, 0, 0], ["Mn", "4c", 0.25, 0.25, 0.25], ["Ir", "4d", 0.75, 0.75, 0.75], ["Al", "4b", 0.5, 0.5, 0.5]], "relaxed_in": "r²SCAN", "starting_structure": "a calculated one from the Open Quantum Materials Database"}, "ground_state": {"method": "r²SCAN", "program": "dft", "energy_above_hull_meV_per_atom": 51, "magnetic_order": "none"}, "notes_on_the_results": {"notes": ["On their own k-mesh, these sums have 0.11 states per eV and atom at the Fermi level.", "In this method it has few carriers, whose number rests on a slight overlap of the bands, so these figures are only rough."]}, "run_times": {"this_property": ["r²SCAN single point with band energies, 3 runs (4 atoms, 1,024 k-points): from 8 s (bands at 56 k-points) to 12 s (bands at 320 k-points) on 4 vCPUs (AMD EPYC), summing to 29 s.", "BoltzTraP2, band interpolation and Boltzmann transport, 2 runs (4 atoms, 4 bands): 3 s (56 irreducible k-points) and 3 s (145 irreducible k-points) on 4 vCPUs (AMD EPYC).", "Together these used 2.3 vCPU-minutes."]}}